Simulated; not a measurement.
{"formula": "Ca3Sm2PuN6", "space_group": "C2/m", "property": "relaxed structure and formation energy", "method": {"name": "r²SCAN", "program": "Our DFT code, and our DFT code for spin–orbit coupling", "known_error": "On compounds of Pa to Cm in our tests, with or without rVV10, it missed over 50 measured formation enthalpies by 0.07 to 0.08 eV per atom and 147 volumes by 2.2% on average."}, "notes": ["A learned potential took the relaxation's first steps, and DFT finished it. No distortion of lower symmetry was looked for, except any that an order of spins or orbitals brings, so the crystal may be unstable against one.", "The values with spin–orbit coupling rest on a further run, with no atom moved and the spins started along c. All the others leave it out. With Pa to Cm we haven't tested the coupling's effect on the formation energy against measurement, and it can differ much between functionals and between programs.", "The hull is built from a list of measured and predicted phases of these elements, in the same method. Most of those were relaxed by a learned potential and then loosely by DFT, which in a few left the potential's cell as it was.", "The density takes Pu's mass number as 244.", "A label such as Ca1 counts that element's sites, in the structure's order.", "Our list of phases has no other structure of this formula, so none was compared.", "Sm is calculated as trivalent, with its 4f electrons held in the core, so their moment and levels are left out. Its PAW file is pslibrary's, regenerated with an added f projector that was set by agreement with VASP.", "A partly filled 5f shell has several states in r²SCAN, and a calculation can end in one that is up to 0.1 eV per atom above the lowest, with another gap and another ranking of the magnetic orders.", "The moments on plutonium are the spins alone, without the orbital moment, which opposes the spin and is usually as large or larger. The real moments on plutonium, and their order, may be quite different, or they may vanish.", "Plutonium has no stable isotope, so this crystal is radioactive.", "r²SCAN can choose the wrong magnetic order, or give one to a crystal that really has none."], "caution": "Some of these results are doubtful; see the notes after them.", "values": {"formation_energy_eV_per_atom": -1.411, "energy_above_hull_meV_per_atom": 14, "band_gap_eV": 0.41, "gap_is_direct": false, "least_direct_gap_eV": 0.68, "density_g_per_cm3": 6.82, "volume_Å3_per_atom": 15.21, "magnetic_order_without_4f_moments": "ferromagnetic", "kind_of_order_is_decided_in_this_method": false, "net_moment_without_4f_moments_μB_per_formula_unit": 2.0, "formation_energy_with_spin_orbit_eV_per_atom": -1.449, "dimensions_of_bonding": 3, "is_polar": false, "nearest_neighbours_Å": {"Pu–N": 2.12, "Sm–N": 2.46, "Ca–N": 2.49}, "neighbours": {"Ca1": "6 N (4 at 2.49 and 2 at 2.82 Å) [CaN₆ octahedron, uneven bonds, angles 81 to 99°]", "Ca2": "6 N (2 at 2.49, 2 at 2.52 and 2 at 2.67 Å) [CaN₆ octahedron, angles 78 to 98°]", "Sm": "6 N (2 at 2.46, 2 at 2.48 and 2 at 2.51 Å), 3 Sm (2 at 3.48 and 1 at 3.58 Å), 6 Ca (4 at 3.49 and 2 at 3.51 Å) and 3 Pu (1 at 3.49 and 2 at 3.52 Å) [SmN₆ octahedron, angles 77 to 98°]", "Pu": "6 N (2 at 2.12 and 4 at 2.28 Å), 6 Sm (2 at 3.49 and 4 at 3.52 Å) and 6 Ca (2 at 3.49 and 4 at 3.50 Å) [PuN₆ octahedron]", "N1": "1 Pu at 2.12 Å, 2 Sm at 2.51 Å and 3 Ca (2 at 2.52 and 1 at 2.82 Å)", "N2": "1 Pu at 2.28 Å, 2 Sm at 2.46 and 2.48 Å and 3 Ca (2 at 2.49 and 1 at 2.67 Å)"}, "shortest_distances_of_other_pairs_Å": {"Ca–Ca": 3.5}, "lowest_mixture_of_other_formulas": [{"formula": "Ca3PuN4", "space_group": "I4/mmm", "share_of_atoms": 0.667, "formation_energy_eV_per_atom": -1.268, "structure_is_by_analogy": true}, {"formula": "SmN", "space_group": "Fm-3m", "share_of_atoms": 0.333, "formation_energy_eV_per_atom": -1.738, "structure_is_from": "the Materials Project"}], "energy_above_that_mixture_meV_per_atom": 14}, "structure": {"cell": {"a": 6.064, "b": 10.554, "c": 6.052, "beta": 109.55}, "sites": [["Ca", "2a", 0, 0, 0], ["Ca", "4g", 0, 0.3334, 0], ["Sm", "4h", 0, 0.1695, 0.5], ["Pu", "2d", 0, 0.5, 0.5], ["N", "4i", 0.2812, 0, 0.7106], ["N", "8j", 0.2302, 0.3459, 0.7287]], "relaxed_in": "r²SCAN", "before_relaxation": {"source": "a calculated one from the Alexandria database", "space_group": "C2/m", "cell": {"a": 6.104, "b": 10.585, "c": 6.077, "beta": 109.68}, "sites": [["Ca", "2a", 0, 0, 0], ["Ca", "4g", 0, 0.3359, 0], ["Sm", "4h", 0, 0.1677, 0.5], ["Pu", "2d", 0, 0.5, 0.5], ["N", "4i", 0.275, 0, 0.7134], ["N", "8j", 0.2264, 0.3483, 0.7245]]}}, "notes_on_the_results": {"notes": ["Through its 6 N, each Ca shares edges with 6 Ca, 4 Sm and 2 Pu, and corners with 4 Sm and 2 Pu. Through its 6 N, Sm shares edges with 6 Ca, 3 Sm and 3 Pu, and corners with 6 Ca. Through its 6 N, Pu shares edges with 6 Ca and 6 Sm, and corners with 6 Ca.", "The formation energy is relative to fcc Ca, rhombohedral Sm (with weak antiferromagnetic 5d moments in r²SCAN; another order or stacking of that metal may lie slightly lower), distorted δ-Pu (not its usual form, antiferromagnetic in r²SCAN, unlike the real metal) and N₂ molecules.", "Formation energies here have false steps from one lanthanide to the next. The energy above the hull mostly cancels these steps. These calculations overstate the lanthanides' contraction. In our r²SCAN tests against measured cells, insulators' volumes were typically 2% too large with Pr or Nd and 1 to 2% too small with Dy to Tm, against 0.5% too large with Y, La or Lu. Sm's empty 4f level may really lie below the conduction band, and narrow the gap.", "The magnetic order is undecided, since the lowest states are too close to rank with confidence.", "The gap depends on the order: in r²SCAN and on the same k-points, another state, with opposed spins and no net moment, has a gap that is 0.09 eV wider.", "The band gap is indirect, from a point near k = (0.67, 0, −0.42) to a point near k = (0, 0.4, 0). Both edges of the gap belong to the majority spin. The least direct gap within one spin lies at a point near k = (0.13, 1, −0.13). r²SCAN puts the filled 5f levels of plutonium too high and the empty ones too low, so the real gap may be much wider than r²SCAN's. Spin–orbit coupling, which is left out, splits the 5f bands of plutonium, and may change the band gap markedly. Here k is in the reciprocal axes of the conventional cell.", "Spin–orbit coupling changes the gap by at most a third, and on average narrows the direct gaps by under a third of the least one, so the bands are taken not to be inverted by it.", "The earlier builds can't add it with PAW files that hold 4f electrons in the core. The runs started from the ground state's moments, but not from its filling of the f orbitals, and may have ended in another. The two runs' gaps are 0.38 eV with the coupling and 0.52 eV without it. No gap with it is given as a value, since that change can't be carried over to the ground state's own gap. The run with the coupling was started afresh, and also from the state without it. They ended up to 2.5 meV per atom apart, and the lowest is given, though there may be lower states. That one has probably filled other f orbitals than the run without the coupling, so its changes include that. The spins' common axis was held where it started, and another may be lower in energy."]}, "run_times": {"relaxation_and_ground_state": ["The learned potential PET-OMat, first guess at the structure, which DFT may not use (12 atoms): 8 s on 4 vCPUs (AMD EPYC).", "Our DFT code, r²SCAN single point, 3 runs (12 atoms): from 12 s (4×4×4 k-mesh, light settings) to 72 s (60 k-points, spin-polarised) on 4 vCPUs (Intel Xeon), summing to 2.2 min.", "Our DFT code, r²SCAN single point, 18 runs (spin-polarised): from 19 s (12 atoms, 6×6×6 k-mesh) to 10 min (48 atoms, 72 k-points) on 16 vCPUs, summing to 32 min.", "Our DFT code, r²SCAN relaxation (12 atoms, 5×5×5 k-mesh, spin-polarised, 9 steps): 90 s on 16 vCPUs (Intel Xeon).", "Our DFT code, r²SCAN single point with band energies, 2 runs (12 atoms, 288 k-points, spin-polarised): 46 s (bands at 82 k-points) and 67 s (bands at 214 k-points) on 16 vCPUs (Intel Xeon).", "Our DFT code, r²SCAN single point with band energies (12 atoms, 4×4×4 k-mesh, bands at 20 k-points, spin-polarised): 42 s on 4 vCPUs (Intel Xeon).", "Our DFT code, r²SCAN+SOC single point with band energies, 2 runs (12 atoms, 4×4×4 k-mesh, bands at 20 k-points, with a search for the band edges over many further k-points): 2.8 min (after an SCF without the coupling) and 3.0 min on 4 vCPUs (Intel Xeon).", "Together these used 10 vCPU-hours."]}}